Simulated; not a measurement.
{"formula": "Sr2RuTaO6", "space_group": "Fm-3m", "property": "band gap", "method": {"name": "HSE06, without phonons or spin–orbit coupling", "program": "dft", "known_error": "In our one test on a magnet of a 4d or 5d metal HSE06's gap was about 2 eV wider than the measured one, and in 44 magnetic insulators of 3d metals it missed by 0.7 eV on average."}, "notes": ["The least direct gap is taken within one spin.", "HSE06's band edges were sought on its k-mesh, at points where the ground state's bands lie at or near their edges, and where its own levels pointed to a narrower gap. So a place that symmetry doesn't fix is usually taken from those bands, and is only rough.", "HSE06 with spin–orbit coupling isn't set up here for magnets.", "Spin–orbit coupling, which is left out, may change this gap.", "An atomic sphere holds only a third to three quarters of a 4d or 5d ion's spin.", "Coordinates of k are in the reciprocal axes of the conventional cell.", "The remaining notes are on the crystal's structure and ground state.", "Without a U, r²SCAN can turn an insulating oxide or halide with moments into a metal.", "The magnetic orders were compared without spin–orbit coupling, which is strong on Ru, and can change which is lowest.", "r²SCAN can give a metal moments that are too large, or that the real one lacks, and can choose the wrong order."], "caution": "Some of these results are doubtful; see the notes after them.", "values": {"band_gap_eV": 0.24, "gap_type": "indirect", "valence_top_at": "X", "conduction_bottom_at": "Γ", "least_direct_gap_eV": 1.76, "least_direct_gap_at": "near k = (0.47, 0.07, 0.07)", "band_gap_with_spin_orbit_eV": null, "sizes_of_the_largest_moments_within_atomic_spheres_μB": {"Ru": 0.63}}, "structure": {"cell": {"a": 7.965}, "sites": [["Sr", "8c", 0.25, 0.25, 0.25], ["Ru", "4a", 0, 0, 0], ["Ta", "4b", 0.5, 0.5, 0.5], ["O", "24e", 0.2527, 0, 0]], "relaxed_in": "r²SCAN", "starting_structure": "a calculated one from the Alexandria database"}, "ground_state": {"method": "r²SCAN", "program": "dft", "energy_above_hull_meV_per_atom": 20, "band_gap_eV": 0.0, "band_gap_with_spin_orbit_eV": 0.0, "magnetic_order": "ferromagnetic"}, "notes_on_the_results": {"notes": ["Both edges belong to the minority spin.", "HSE06's state is the lower of two that were found with the d or f orbitals filled differently, by 34 meV per atom.", "HSE06 can hold up moments and open a false gap in a compound of a 4d or 5d metal that is really a metal, as many ruthenates and molybdates are.", "The remaining notes are on the crystal's structure and ground state.", "The Ru ions lie on a symmetry axis and, by a rough count from the net moment, may have their d level partly filled. Uniform strains that split it led to no clearly lower state, but no run started from a Jahn–Teller distortion that alternates from ion to ion. So r²SCAN could have missed a gap that needs such a distortion, or an order of the orbitals or charges."]}, "run_times": {"this_property": ["HSE06 single point with band energies (10 atoms, 5×5×5 k-mesh, bands at 4 k-points, spin-polarised): 72 s on 16 vCPUs (AMD EPYC).", "PBEsol+U single point, 2 runs (10 atoms, 3×3×3 k-mesh, spin-polarised): 3 s each on 4 vCPUs (AMD EPYC).", "PBEsol+U search for the lowest filling of the orbitals (10 atoms, 3×3×3 k-mesh, spin-polarised, light settings): 27 s on 4 vCPUs (AMD EPYC).", "PBEsol+U single point, 2 runs (10 atoms, 3×3×3 k-mesh, spin-polarised): 4 to 5 s each on 4 vCPUs (AMD EPYC).", "HSE06 single point with band energies, 2 runs (10 atoms, 5×5×5 k-mesh, spin-polarised): 38 s (bands at 14 k-points) and 41 s (bands at 4 k-points) on 16 vCPUs (AMD EPYC).", "Together these used 43 vCPU-minutes."]}}